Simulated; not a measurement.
{"fragment": "NO", "formula": "NO", "covered_by": "CH2CHCH2*, 3 in the cell, or 2.7 a nm²", "face": "Mo(110)", "about": "Part of a network of reactions for the thermal atomic layer deposition of Mo on itself. The slab was cut from the crystal at rev-vdW-DF2's lattice (a = 3.149 Å), and is 6.7 Å thick, with its lowest 50% of atoms held. In rev-vdW-DF2's tests of this slab with Cl, CO and an adatom, a finer k-mesh than the energies' moved an energy of adsorption by up to 0.03 eV (1.5%), a wider cell (where the site was the same) by 0.02 eV (0.8%), and more held layers by 0.02 eV (0.9%), where the percentages are of those energies' mean size. ", "method": "Plane-wave PAW DFT in our DFT code. rev-vdW-DF2 made the structures and vibrations, from starts that learned potentials proposed, and r²SCAN+rVV10, optB88-vdW and RPBE are single points on those structures. optB88-vdW is close kin to rev-vdW-DF2, so their agreement shows little. RPBE has no dispersion, so it binds large fragments too weakly, to the slab and to each other. A star marks what is adsorbed. Energies are electronic, with no zero-point energy unless they say so. PET-MAD ran with D3 dispersion. The slab is Mo64, with its lowest 32 atoms held, in a cell of 1.12 nm² by 22.5 Å, with a dipole correction. Its k-mesh is 2×2 shifted for structures and 3×3 for energies, which are extrapolated from a Gaussian smearing of 0.2 eV. Each energy had a search for lower electronic states. rev-vdW-DF2's also tested for a magnet, and the other methods have spin only where it found one. In a bond or a structure the slab's atoms are marked (s) and the layer's (l), and z is from the slab's highest atom under the layer alone. Atoms count as bonded within 1.22 times the sum of their covalent radii plus 0.1 Å, and hollows of different stacking aren't told apart. Wavenumbers are with the slab held still, so by the reduced mass the stretch of a bond to one of its atoms is too low, by up to about half where that atom is much the lighter. The layer is held still too, so the stretch of a heavy atom's bond to one of its light atoms can be several times too low. The layer's copies are spectators, and whatever the equation names is added to them. Every structure has that same count, which stay whole on the slab but are arranged anew, and its energy is taken against the layer alone, as its own search arranged it, which needn't be the lowest way. What is added can squeeze the spectators into the rest of a small cell, which can cost more than on a wide face at this coverage. Only a metal atom that is added, bare or in a complex, may bond to spectators, and not if one of its ligands is their like. Any other bond to one counts as another species, and so as another step. Whether such a layer would form, or last at a process's temperature, isn't tested here.", "the_layer_alone_in_rev-vdW-DF2": {"copies_by_their_bonds": {"C to 1 Mo; C to 2 Mo; C to 3 Mo; H to 1 Mo (×2)": 2, "C to 1 Mo; C to 3 Mo (×2); H to 1 Mo (×2)": 1}}, "known_errors": ["Against 9 binding energies of H, O and small molecules on Ru, Rh and Ir, derived from measurements, the mean absolute error was 0.33 eV (29% of the mean size) in rev-vdW-DF2, 0.49 (43%) in r²SCAN+rVV10, 0.33 (29%) in optB88-vdW and 0.29 (25%) in RPBE. In rev-vdW-DF2, all of them were too strong. RPBE's error is mostly that of NH₃ and two alkanes, which it binds too weakly or not at all. In rev-vdW-DF2, 7 differences between them of over 0.2 eV (0.61 on average) were 25% off, and 100% had the right sign. So rev-vdW-DF2 missed our pass mark (0.2 eV and 25%, with differences under 50% off and 85% right in sign). Trends between faces are barely tested. No measured case had a halogen, a precursor or a large ligand, or was on Mo or a compound.", "That check is of clean faces. Among spectators only two values were checked, water's binding among O on Ru and CO's barrier to burning among O on Rh (with 0.44 of a layer, against the measured 0.5), and the mean absolute error was 0.18 eV (20% of the mean size) in rev-vdW-DF2, 0.33 (37%) in r²SCAN+rVV10, 0.18 (21%) in optB88-vdW and 0.27 (30%) in RPBE. These are too few for a pass.", "A lower arrangement may exist. A fragment that is no step's reactant has seldom had such a start.", "Of 161 random states and tops on covered faces, a search twice as long from another seed found one lower by over 0.1 eV for 29 (18%), by 1.12 eV at most, and only a higher one for 25. It found one for 1 of the 2 that had none.", "In 14 random cases with no spin in the narrower cells, VASP's r²SCAN+rVV10 gave the saddles' heights over their two ends within 0.008 eV of this program's on average (1.0% of their mean size), and 0.04 eV at worst."], "search": "The learned potential PET-MAD relaxed 72 starts, and then 32 changes to the lowest. Some were set aside, as it broke up (7 starts); it bonded to a spectator (3 starts). Another learned potential relaxed the lowest again. DFT relaxed 5 of the proposed structures.", "reaction": "NO(g) → NO*", "its_energy_eV": {"covered": {"rev-vdW-DF2": -3.82, "r²SCAN+rVV10": -3.97, "optB88-vdW": -3.82, "RPBE": -2.9, "range": "1.07 eV, 29% of their mean size (0.15 eV without RPBE)", "signs": "agree"}, "clean": {"rev-vdW-DF2": -3.82, "r²SCAN+rVV10": -3.96, "optB88-vdW": -3.8, "RPBE": -2.97}}, "rise_from_the_clean_face_eV": {"rev-vdW-DF2": 0.0, "r²SCAN+rVV10": -0.01, "optB88-vdW": -0.02, "RPBE": 0.07, "range": "0.09 eV, of values near zero (0.02 eV without RPBE)", "signs": "too near zero to tell"}, "in_rev-vdW-DF2": {"bonded": "N to 3 Mo; O to 2 Mo", "bonded_on_the_clean_face": "N to 3 Mo; O to 2 Mo", "bonds_to_the_slab_Å": {"N1–Mo(s)": [1.99, 2.17, 2.21], "O2–Mo(s)": [2.06, 2.28]}, "own_bonds_Å": {"N1–O2": 1.48}, "bader_charge_e": -1.45, "bader_charges_e": {"N1": -0.74, "O2": -0.71}, "work_function_eV": {"the_layer_alone": 3.64, "with_it": 3.78}, "wavenumbers_cm-1": "189 266 343 387 516 645", "to_the_nearest_spectators_Å": ["O2–H(l) 2.50", "O2–H(l) 2.55", "N1–H(l) 2.82"], "structure_Å": "N1 0.00 0.00 1.17; O2 -0.53 1.32 1.58; Mo(s) 1.57 -0.87 -0.05; Mo(s) 0.62 1.70 -0.09; Mo(s) -1.21 -0.89 -0.14; Mo(s) -2.12 1.77 0.02; H(l) 1.15 2.99 2.39; H(l) -2.95 1.04 2.31; H(l) -1.62 -1.98 2.34"}, "run_times": ["a search for a fragment's layers with the learned potential PET-MAD (128 atoms): 2,305 s on 16 vCPUs (AMD EPYC).", "anneals by molecular dynamics, and relaxations with a learned potential, and not DFT (88 atoms): 115 s on one shared H100.", "relaxations with a learned potential, and not DFT, 2 runs (88 to 90 atoms): 1 s each on one shared H100.", "rev-vdW-DF2 relaxation of a slab in our DFT code, 9 runs (88 to 90 atoms): 65 to 244 s each on 16 vCPUs (AMD EPYC, Intel Xeon).", "rev-vdW-DF2 single point on a slab in our DFT code, with a search for lower electronic states, 4 runs (88 to 90 atoms): 32 to 299 s each on 16 vCPUs (AMD EPYC).", "a search for a fragment's poses with the learned potential PET-MAD (66 atoms): 90 s on 16 vCPUs (AMD EPYC).", "a search for a fragment's poses among spectators with the learned potential PET-MAD (90 atoms): 344 s on 16 vCPUs (AMD EPYC).", "r²SCAN+rVV10 single point on a slab in our DFT code, with a search for lower electronic states, 2 runs (88 to 90 atoms): 117 to 172 s each on 16 vCPUs (AMD EPYC).", "optB88-vdW single point on a slab in our DFT code, with a search for lower electronic states, 2 runs (88 to 90 atoms): 44 to 60 s each on 16 vCPUs (AMD EPYC).", "RPBE single point on a slab in our DFT code, with a search for lower electronic states, 2 runs (88 to 90 atoms): 41 to 67 s each on 16 vCPUs (AMD EPYC, Intel Xeon).", "rev-vdW-DF2 force constants of an adsorbate by finite differences in our DFT code (90 atoms): 426 s on 16 vCPUs (Intel Xeon)."]}